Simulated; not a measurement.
{"formula": "NaBa3TaO6", "space_group": "R-3c", "property": "phonon spectrum", "method": {"name": "harmonic phonons by finite displacements in r²SCAN", "program": "The DFT code for the forces and phonopy 4.13 for the interpolation, with our own scripts for the force constants and sums", "known_error": "In our tests of r²SCAN on insulators without moments, the highest optical frequency at Γ, without any longitudinal shift, was typically 1.3% from the measured one (91 crystals) and the entropy at 298 K 1.2% (62), with nine in ten within about 6 and 4%, but one soft polar mode was 30% too low."}, "notes": ["The force constants are from frozen waves at 4 distinct wavevectors, on a superlattice that is at least 14 Å across.", "The LO–TO splitting is from Born charges and ε∞ found by perturbation theory with r²SCAN.", "The sums over the modes are given whether or not the crystal survives to each temperature, and leave out anharmonicity and thermal expansion.", "An instability between the calculated wavevectors could be missed, as could a weak one to a uniform strain.", "The Debye temperature is that of a Debye spectrum with the same mean frequency, and can lie far from the usual one, which rests on the sound waves.", "The dispersion's lines are in the reciprocal axes of the conventional cell, and run from Γ up to the wave that doubles the primitive cell. A point with * is interpolated, which is least sure for the lowest branches, and can make a real mode imaginary. At ζ = 0 the longitudinal modes have their shift for that direction.", "Wavevectors q are in the reciprocal axes of the conventional cell.", "The values leave out spin–orbit coupling.", "The remaining notes are on the crystal's structure and ground state.", "In a wide-gap oxide of Ti, V, Nb, Ta, Mo or W, the gap in r²SCAN is typically 0 to 15% below the measured edge of absorption, by our tests."], "structure": {"cell": {"a": 10.296, "c": 11.936}, "sites": [["Na", "6a", 0, 0, 0.25], ["Ba", "18e", 0.3513, 0, 0.25], ["Ta", "6b", 0, 0, 0], ["O", "36f", 0.0202, 0.1683, 0.4021]], "relaxed_in": "r²SCAN", "starting_structure": "a calculated one from the Materials Project"}, "values": {"has_imaginary_modes": false, "highest_frequency_cm-1": 703, "optical_frequencies_at_gamma_cm-1": [75, 75, 76, 84, 89, 94, 94, 97, 99, 99, 111, 111, 121, 122, 122, 139, 139, 141, 144, 148, 148, 148, 172, 172, 176, 176, 180, 194, 194, 206, 206, 207, 250, 253, 253, 266, 272, 272, 274, 281, 281, 315, 339, 339, 368, 372, 372, 379, 391, 391, 415, 434, 434, 444, 486, 486, 487, 496, 496, 533, 533, 697, 697], "frequencies_at_zone_boundary_cm-1": {"q = (0, 1/2, 1)": [56, 64, 69, 69, 75, 79, 83, 83, 85, 87, 92, 96, 103, 105, 112, 117, 124, 138, 140, 141, 141, 143, 146, 149, 157, 164, 166, 168, 171, 176, 177, 187, 202, 221, 228, 244, 248, 262, 269, 270, 274, 280, 282, 301, 311, 324, 362, 373, 378, 386, 397, 398, 404, 425, 437, 447, 460, 479, 480, 489, 527, 537, 539, 571, 700, 703], "q = (1/2, 0, 1/2)": [57, 57, 62, 62, 78, 78, 87, 87, 93, 93, 98, 98, 103, 103, 110, 110, 114, 114, 130, 130, 148, 148, 157, 157, 167, 167, 170, 170, 172, 172, 196, 196, 200, 200, 235, 235, 262, 262, 269, 269, 278, 278, 301, 301, 317, 317, 366, 366, 381, 381, 394, 394, 408, 408, 451, 451, 457, 457, 491, 491, 516, 516, 566, 566, 700, 700], "q = (0, 0, 3/2)": [70, 70, 75, 75, 75, 75, 92, 92, 92, 92, 101, 101, 101, 101, 107, 107, 119, 119, 140, 140, 146, 146, 146, 146, 159, 159, 167, 167, 167, 167, 193, 193, 193, 193, 251, 251, 267, 267, 267, 267, 278, 278, 317, 317, 317, 317, 346, 346, 391, 391, 391, 391, 417, 417, 464, 464, 464, 464, 484, 484, 537, 537, 537, 537, 703, 703]}, "dispersion_cm-1": {"(ζ, 0, 0)": {"ζ = 0": [0, 0, 0, 75, 76, 76, 84, 89, 94, 94, 97, 99, 99, 111, 111, 121, 122, 122, 139, 141, 143, 144, 148, 148, 172, 172, 176, 176, 180, 189, 194, 194, 206, 206, 207, 250, 253, 253, 266, 272, 273, 274, 281, 315, 330, 339, 368, 372, 372, 379, 391, 391, 413, 415, 434, 436, 444, 486, 487, 496, 496, 533, 533, 603, 697, 697], "ζ = 3/4*": [60, 61, 66, 68, 74, 80, 83, 85, 91, 95, 95, 97, 105, 106, 111, 116, 119, 121, 128, 140, 146, 147, 149, 150, 160, 163, 168, 169, 174, 176, 177, 181, 204, 213, 235, 252, 252, 257, 271, 274, 274, 278, 290, 307, 312, 323, 356, 374, 374, 387, 395, 396, 404, 421, 441, 443, 460, 481, 484, 492, 523, 525, 543, 571, 700, 702], "ζ = 3/2": [56, 64, 69, 69, 75, 79, 83, 83, 85, 87, 92, 96, 103, 105, 112, 117, 124, 138, 140, 141, 141, 143, 146, 149, 157, 164, 166, 168, 171, 176, 177, 187, 202, 221, 228, 244, 248, 262, 269, 270, 274, 280, 282, 301, 311, 324, 362, 373, 378, 386, 397, 398, 404, 425, 437, 447, 460, 479, 480, 489, 527, 537, 539, 571, 700, 703]}, "(ζ, ζ, 0)": {"ζ = 0": [0, 0, 0, 75, 76, 76, 84, 89, 94, 94, 97, 99, 99, 111, 111, 121, 122, 122, 139, 141, 143, 144, 148, 148, 172, 172, 176, 176, 180, 189, 194, 194, 206, 206, 207, 250, 253, 253, 266, 272, 273, 274, 281, 315, 330, 339, 368, 372, 372, 379, 391, 391, 413, 415, 434, 436, 444, 486, 487, 496, 496, 533, 533, 603, 697, 697], "ζ = 1/3*": [49, 54, 68, 73, 75, 81, 86, 86, 88, 93, 94, 100, 104, 104, 104, 111, 122, 122, 135, 140, 147, 148, 151, 153, 160, 166, 170, 173, 174, 177, 178, 189, 202, 216, 236, 238, 249, 260, 268, 270, 274, 279, 296, 296, 317, 320, 368, 374, 375, 383, 393, 397, 404, 424, 438, 444, 456, 478, 484, 488, 513, 537, 537, 581, 699, 703], "ζ = 1/2": [56, 64, 69, 69, 75, 79, 83, 83, 85, 87, 92, 96, 103, 105, 112, 117, 124, 138, 140, 141, 141, 143, 146, 149, 157, 164, 166, 168, 171, 176, 177, 187, 202, 221, 228, 244, 248, 262, 269, 270, 274, 280, 282, 301, 311, 324, 362, 373, 378, 386, 397, 398, 404, 425, 437, 447, 460, 479, 480, 489, 527, 537, 539, 571, 700, 703]}, "(0, 0, ζ)": {"ζ = 0": [0, 0, 0, 75, 75, 77, 84, 89, 94, 94, 97, 99, 99, 111, 111, 122, 122, 130, 139, 139, 141, 144, 148, 148, 148, 172, 172, 176, 176, 180, 194, 194, 206, 206, 209, 250, 253, 253, 272, 272, 274, 281, 281, 297, 339, 339, 368, 372, 372, 379, 388, 391, 391, 415, 434, 434, 486, 486, 487, 496, 496, 533, 533, 587, 697, 697], "ζ = 3/4*": [46, 46, 70, 73, 74, 74, 82, 82, 89, 91, 91, 99, 109, 109, 112, 112, 119, 119, 135, 143, 143, 147, 149, 149, 155, 163, 165, 165, 176, 176, 184, 184, 206, 206, 228, 256, 257, 257, 274, 275, 275, 280, 287, 287, 325, 339, 339, 375, 375, 394, 396, 396, 399, 414, 445, 445, 468, 469, 469, 510, 510, 550, 550, 554, 699, 699], "ζ = 3/2": [70, 70, 75, 75, 75, 75, 92, 92, 92, 92, 101, 101, 101, 101, 107, 107, 119, 119, 140, 140, 146, 146, 146, 146, 159, 159, 167, 167, 167, 167, 193, 193, 193, 193, 251, 251, 267, 267, 267, 267, 278, 278, 317, 317, 317, 317, 346, 346, 391, 391, 391, 391, 417, 417, 464, 464, 464, 464, 484, 484, 537, 537, 537, 537, 703, 703]}}, "density_of_states": {"bin_width_cm-1": 40, "percent_of_modes": [1, 8, 17, 11, 12, 4, 10, 4, 3, 8, 4, 6, 4, 3, 1, 0, 0, 3]}, "mean_frequency_cm-1": 259, "mean_frequency_by_element_cm-1": {"Na": 205, "Ba": 107, "Ta": 172, "O": 358}, "debye_temperature_of_the_mean_frequency_K": 496, "widest_gap_cm-1": 94, "branch_groups": [{"branches": 54, "range_cm-1": [0, 425], "kinetic_energy_percent": {"O": 45, "Ba": 33, "Na": 11, "Ta": 11}}, {"branches": 10, "range_cm-1": [434, 603], "kinetic_energy_percent": {"O": 97}}, {"branches": 2, "range_cm-1": [697, 703], "kinetic_energy_percent": {"O": 100}}], "zero_point_energy_meV_per_atom": 48.1, "vibrational_free_energy_meV_per_atom": {"50 K": 48, "100 K": 45, "200 K": 30, "298 K": 7, "600 K": -104, "1000 K": -310}, "vibrational_entropy_J_per_K_mol_atoms": {"50 K": 2.6, "100 K": 8.4, "200 K": 18.9, "298 K": 26.9, "600 K": 42.8, "1000 K": 55.2}, "isochoric_heat_capacity_J_per_K_mol_atoms": {"50 K": 5.4, "100 K": 11.7, "200 K": 18.4, "298 K": 21.3, "600 K": 23.9, "1000 K": 24.5}, "isochoric_specific_heat_at_298_K_J_per_g_K": 0.329, "mean_on_site_force_constant_N_per_m": {"Na": 63, "Ba": 109, "Ta": 450, "O": 142}, "rms_displacement_along_one_axis_at_298_K_Å": {"Na": 0.108, "Ba": 0.085, "Ta": 0.065, "O": 0.095}, "rms_displacement_along_one_axis_at_0_K_Å": {"Na": 0.063, "Ba": 0.036, "Ta": 0.028, "O": 0.061}, "rms_displacement_by_axis_at_298_K_Å": {"Na": {"c": 0.086, "perpendicular to c": 0.118}, "Ba": {"c": 0.084, "perpendicular to c": 0.085}, "Ta": {"c": 0.065, "perpendicular to c": 0.065}, "O": {"c": 0.089, "perpendicular to c": 0.098}}}, "ground_state": {"method": "r²SCAN", "program": "dft", "energy_above_hull_meV_per_atom": 0, "magnetic_order": "none"}, "notes_on_the_results": {"notes": ["The optical frequencies at Γ are without the shift of the longitudinal modes, which takes none above the highest.", "The zone's boundary is listed only where a wave doubles the cell. The softest mode there has 61% of its kinetic energy on Ba and 29% on Ta, and moves the atoms mostly perpendicular to c. Ba moves furthest."]}, "run_times": {"this_property": ["r²SCAN single point, 15 runs (22 atoms, 32 k-points): 18 to 33 s each on 4 vCPUs (AMD EPYC), summing to 7.7 min.", "r²SCAN single point, 42 runs (44 atoms, 16 k-points): 12 to 22 s each on 16 vCPUs (AMD EPYC), summing to 12 min.", "r²SCAN DFPT permittivity and Born charges with their ground state (22 atoms, 32 k-points, further k-points of its own for the field's response): 14 s on 16 vCPUs (AMD EPYC).", "phonopy, phonon spectrum and thermal properties from given force constants (22 atoms): 3 s on 4 vCPUs (AMD EPYC).", "phonopy, phonon density of states from given force constants (22 atoms): 2 s on 4 vCPUs (AMD EPYC).", "phonopy, phonon dispersion from given force constants (22 atoms): 2 s on 4 vCPUs (AMD EPYC).", "Together these used 3.7 vCPU-hours."]}}